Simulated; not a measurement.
{"film": "amorphous Ta₃N₅", "guest": "W", "charge": "+2", "method": "Plane-wave PAW DFT in our DFT code, at Γ, in fixed periodic cells with one added atom of the guest. Many starts were proposed by a learned potential, and r²SCAN found every structure here, with a cutoff of 330 eV, coarse grids and a held total spin. Energies are single points at those structures, with a free spin and the program's search for lower electronic states, in r²SCAN, r²SCAN+rVV10 and PBEsol at 570 eV, and in HSE06 and DD-PBE0 at 510 eV. (The cutoffs are smooth, and the program's warnings quote their upper ends, 10% higher.) Another method may prefer another site, spin or path than r²SCAN's. DD-PBE0 is PBE0 with 1/ε∞ of exact exchange, here 0.11. A full shell with a wide gap was tested for a magnetic state only in r²SCAN. There is no spin–orbit coupling, and no thermal or zero-point term. A cell's highest filled and lowest empty Kohn–Sham levels are given where they lie at the guest, shifted for its images, which can put them outside the gap.", "cells": "The film is modelled by 5 periodic cells, with no surface, which were chosen from 8 for a low energy and a wide gap. They were quenched from the melt, with springs to keep hot anions from pairing: 3 by the learned potential NEP89, under 1 GPa, at a median of about 40 K/ps and 2 by the learned potential PET-MAD-S 1.6 at a median of about 300 K/ps. The learned potential PET-MAD-S 1.6 then annealed each briefly and kept whichever of 230 or more local disturbances lowered it, and r²SCAN+rVV10 relaxed it to zero stress. This record uses 2 of them.", "check_against_measurements": "This film and charge haven't been checked. In the method's main check, which it missed, singly charged ions' barriers in SiO₂ and As₂Se₃ were about a quarter too low. Six looser comparisons were from 56% too low to 31% too high, and four disputed or doubtful measurements were missed by factors of 2 to 9.", "known_errors": "Cells' barriers scatter by a median 21% of their mean. A missed chain leaves a barrier too high, and a missed site too low. Searched twice as hard from another seed, 11 barriers under 2.8 eV moved by a mean of 7% (37% at worst). Higher ones are usually too high: 11 moved by a mean of 12% (39% at worst), mostly downwards. The RPA, at r²SCAN's structures, differed from 113 full shells' barriers by a mean of 4%, and VASP's r²SCAN from 14 barriers by 1%. In cells four times as large, 9 barriers at charge +1 moved by a mean of 1.4%, and 3 other saddles weren't found again. Real films have rarer and deeper traps, and other defects, than a few small cells do.", "film_alone": {"atoms_in_a_cell": {"N": 70, "Ta": 42}, "density_g_per_cm3": 10.28, "r²SCAN_permittivity_at_Γ_as_a_median_of_three_cells": {"static": 42.15, "optical": 8.98}, "gap_at_Γ_eV": {"r²SCAN": 1.71, "r²SCAN+rVV10": 1.7, "PBEsol": 1.41, "HSE06": 2.33, "DD-PBE0": 2.14}}, "definitions": "A cell's barrier is the highest top on the lowest chain of hops found that takes the guest from its lowest site to a site at least 10 Å away, and counts from the lowest site. The search, in r²SCAN, pulled the guest from the low sites in many directions, ran elastic bands between some of them, converged the saddles that mattered, and relaxed to both sides of each. The other methods were run only at the first site and r²SCAN's one or two highest tops, so they can miss their own highest. It's that atom's own barrier, with no field and no other defect. The charge is the whole cell's, and the barrier has no correction for its images. The film's strain energy is that of its atoms as they stand, with the guest taken away, over the untouched film. Its lasting change compares the last site with the first, each emptied and relaxed. Two of the film's atoms count as bonded up to 0.33 Å over their covalent radii's sum, unless both are Si, Ge, B or P and they share two or more N, O or C neighbours. A bond is listed as broken or made only if their distance also changes by over 0.5 Å, and a metal's contacts with metals, Si or Ge aren't listed.", "this_charge's_mean_energy_over_the_stablest_at_mid-gap_eV": {"r²SCAN": 1.5, "HSE06": 1.94}, "methods_spread_percent_of_r²SCAN's": 7, "methods_agree_on_the_cells'_order": true, "rates": {"about": "log₁₀ of the rate a second of such a move, from each method's mean barrier, with an assumed prefactor of 10¹³ a second, no field, and the film and the charge unchanged. An error of 0.2 eV is 1.5 powers of ten at 400 °C.", "100 °C": {"r²SCAN": -54.1, "r²SCAN+rVV10": -54.1, "PBEsol": -49.4, "HSE06": -54.3, "DD-PBE0": -53.2, "r²SCAN's_slowest_and_fastest_cells": [-65.9, -42.3]}, "400 °C": {"r²SCAN": -24.2, "r²SCAN+rVV10": -24.2, "PBEsol": -21.6, "HSE06": -24.3, "DD-PBE0": -23.7, "r²SCAN's_slowest_and_fastest_cells": [-30.7, -17.6]}}, "by_cell": {"cell 1": {"search": "12 paths that a learned potential proposed, 341 pulls and 12 bands met 275 sites and 51 converged saddles, in 24,114 force calls, of which the last 5,595 gained little or nothing. It had gone on from a lower site that was found after it first ended.", "r²SCAN": {"lowest_site": {"film's_bonds_changed": {"broken": {"Ta–N": 45}, "made": {"Ta–N": 47}}, "neighbours_Å": "N 1.80, N 1.88, N 1.92, N 2.10, N 2.17", "guest's_Bader_charge_e": 2.56, "cell's_moment_μB": 0, "film's_strain_energy_eV": 5.64, "atoms_within_3.6_Å_of_the_guest_xyz": "N 0.60 0.81 1.49; N 1.68 -0.27 -0.80; N -0.09 -1.81 0.62; N -1.94 0.78 -0.22; N -0.06 1.27 -1.76; Ta 2.82 0.82 0.54; Ta -1.70 -1.97 1.86; N 2.06 2.51 -0.14; Ta -1.48 2.77 -1.39; N -2.80 -2.04 -0.04; N -2.50 -0.19 2.40; N -2.33 -0.30 -2.61; Ta -2.77 1.84 1.29"}, "highest_top": {"distance_from_the_lowest_site_Å": 9.1, "film's_bonds_changed_since_then": {"broken": {"Ta–N": 25}, "made": {"Ta–N": 20}}, "neighbours_Å": "N 1.91, N 1.94, N 1.94, N 2.04, N 2.17, N 2.76", "guest's_Bader_charge_e": 2.18, "cell's_moment_μB": 0, "film's_strain_energy_eV": 5.21, "atoms_within_3.6_Å_of_the_guest_xyz": "N 0.70 1.27 1.25; N -1.70 -0.92 -0.05; N 1.55 0.47 -1.07; N 1.18 -1.50 0.73; N -0.86 1.04 -1.70; Ta 0.65 2.34 -0.94; Ta 2.68 0.06 0.61; N -0.44 -1.99 -1.86; Ta -0.39 -2.81 0.02; N -1.51 -0.21 2.57; Ta -2.19 -0.57 -1.98; N -2.57 1.79 0.24; Ta -3.18 -0.01 1.02; Ta -0.16 1.28 3.12"}, "hops": [{"top_eV": 4.13, "top_is": "the highest point of a pull or a band, as no saddle converged", "neighbours_at_the_top_Å": "N 1.95, N 2.25, N 2.26, N 2.31, N 2.33, N 2.44", "next_site_eV": 2.02, "neighbours_there_Å": "N 1.87, N 1.92, N 2.05, N 2.12, N 2.28", "guest_moves_Å": 2.3, "film's_largest_move_Å": 1.1}, {"top_eV": 5.6, "top_is": "the highest point of a pull or a band, as no saddle converged", "neighbours_at_the_top_Å": "N 1.78, N 1.81, N 2.10, Ta 2.74, N 2.88", "next_site_eV": 3.16, "neighbours_there_Å": "N 1.86, N 1.98, N 2.04, N 2.17, N 2.20", "guest_moves_Å": 3.2, "film's_largest_move_Å": 1.8}, {"top_eV": 4.21, "neighbours_at_the_top_Å": "N 1.91, N 1.93, N 1.99, N 2.23, N 2.27, N 2.53, Ta 2.57", "next_site_eV": 2.61, "neighbours_there_Å": "N 1.78, N 1.96, N 2.11, N 2.19, N 2.26, Ta 2.68", "guest_moves_Å": 1.9, "film's_largest_move_Å": 1.0, "lesser_sites_passed": 5}, {"top_eV": 4.31, "neighbours_at_the_top_Å": "N 1.91, N 1.96, N 1.98, N 2.04, N 2.05", "next_site_eV": 2.15, "neighbours_there_Å": "N 1.83, N 1.99, N 2.05, N 2.10, N 2.15, N 2.64", "guest_moves_Å": 2.6, "film's_largest_move_Å": 1.7, "lesser_sites_passed": 1}, {"top_eV": 5.1, "neighbours_at_the_top_Å": "N 1.93, N 2.00, N 2.03, N 2.06, Ta 2.60, N 2.80, N 2.81", "next_site_eV": 2.24, "neighbours_there_Å": "N 1.81, N 2.07, N 2.12, N 2.16, N 2.19", "guest_moves_Å": 2.9, "film's_largest_move_Å": 1.6, "lesser_sites_passed": 4}, {"neighbours_at_the_top_Å": "N 1.91, N 1.94, N 1.94, N 2.04, N 2.17, N 2.76", "next_site_eV": 3.52, "neighbours_there_Å": "N 1.91, N 2.04, N 2.12, N 2.17, N 2.19, N 2.21", "guest_moves_Å": 3.3, "film's_largest_move_Å": 0.8, "lesser_sites_passed": 1}], "film's_bonds_changed_at_the_end": {"broken": {"Ta–N": 24}, "made": {"Ta–N": 20}}, "lasting_change_in_the_film_eV": -1.19}}, "cell 2": {"search": "7 paths that a learned potential proposed, 399 pulls and 22 bands met 283 sites and 38 converged saddles, in 23,864 force calls, of which the last 5,121 gained little or nothing.", "r²SCAN": {"lowest_site": {"film's_bonds_changed": {"broken": {"Ta–N": 10}, "made": {"Ta–N": 9}}, "neighbours_Å": "N 1.89, N 2.01, N 2.04, N 2.11, N 2.11, N 2.84", "guest's_Bader_charge_e": 2.05, "cell's_moment_μB": 0, "film's_strain_energy_eV": 2.96, "atoms_within_3.6_Å_of_the_guest_xyz": "N 1.43 0.27 1.20; N 0.09 -0.92 -1.79; N 0.00 1.71 -1.11; N -1.08 -1.55 0.93; N -1.12 1.01 1.48; Ta -0.17 -0.46 2.77; Ta 1.26 0.69 -2.43; N -2.67 0.73 -0.61; Ta -1.58 2.47 -0.15; Ta -2.85 -0.33 1.01; N 2.29 -2.14 0.03; Ta 3.14 -0.05 -0.28; N 2.64 1.76 -1.13; Ta 1.87 -2.31 -1.78"}, "highest_top": {"distance_from_the_lowest_site_Å": 4.8, "film's_bonds_changed_since_then": {"broken": {"Ta–N": 1}, "made": {"Ta–N": 6}}, "neighbours_Å": "N 2.02, N 2.05, N 2.12, N 2.15, N 2.24, N 2.40, Ta 2.55, N 2.60", "guest's_Bader_charge_e": 1.8, "cell's_moment_μB": 0, "film's_strain_energy_eV": 4.62, "atoms_within_3.6_Å_of_the_guest_xyz": "N 1.17 -1.10 1.23; N -0.67 -1.58 -1.12; N -0.07 1.45 1.54; N -1.84 1.10 -0.15; N -0.09 1.26 -1.85; N 1.86 1.52 -0.04; Ta -0.02 2.55 -0.17; N -1.26 -1.74 1.47; Ta 1.93 0.74 1.84; Ta 0.15 -2.78 0.37; Ta -1.06 0.02 2.63; Ta 0.46 -0.53 -2.85; N 1.94 -1.58 -2.06; Ta -2.24 1.20 -2.16; N -1.70 -0.47 -3.13"}, "hops": [{"top_eV": 1.82, "neighbours_at_the_top_Å": "N 1.83, N 1.94, N 2.00, N 2.07, N 2.62", "next_site_eV": 1.2, "neighbours_there_Å": "N 1.81, N 1.97, N 2.02, N 2.04, N 2.08", "guest_moves_Å": 1.8, "film's_largest_move_Å": 1.2, "lesser_sites_passed": 1}, {"top_eV": 3.76, "top_is": "the highest point of a pull or a band, as no saddle converged", "neighbours_at_the_top_Å": "N 1.94, N 2.00, N 2.01, N 2.08, N 2.23, Ta 2.63", "next_site_eV": 2.99, "neighbours_there_Å": "N 1.79, N 2.04, N 2.08, N 2.18, N 2.19, N 2.27, Ta 2.73", "guest_moves_Å": 2.9, "film's_largest_move_Å": 1.4, "lesser_sites_passed": 1}, {"top_eV": 4.09, "neighbours_at_the_top_Å": "N 2.02, N 2.05, N 2.12, N 2.15, N 2.24, N 2.40, Ta 2.55, N 2.60", "next_site_eV": 2.12, "neighbours_there_Å": "N 1.75, N 1.86, N 1.91, N 2.04, N 2.19", "guest_moves_Å": 1.7, "film's_largest_move_Å": 1.4, "lesser_sites_passed": 2}, {"top_eV": 2.78, "neighbours_at_the_top_Å": "N 2.05, N 2.13, N 2.15, N 2.15, N 2.17, N 2.41, Ta 2.56, N 2.85", "next_site_eV": 1.23, "neighbours_there_Å": "N 1.89, N 1.92, N 1.98, N 2.03, N 2.22", "guest_moves_Å": 2.2, "film's_largest_move_Å": 2.1, "lesser_sites_passed": 4}, {"top_eV": 4.07, "neighbours_at_the_top_Å": "N 1.85, N 1.85, N 1.89, N 2.63", "next_site_eV": 2.06, "neighbours_there_Å": "N 1.92, N 1.94, N 2.00, N 2.02, N 2.34", "guest_moves_Å": 2.5, "film's_largest_move_Å": 1.0}, {"top_eV": 3.65, "neighbours_at_the_top_Å": "N 1.88, N 1.96, N 1.97, N 2.04, N 2.58", "next_site_eV": 3.64, "neighbours_there_Å": "N 1.86, N 1.98, N 1.98, N 2.16, N 2.35", "guest_moves_Å": 0.9, "film's_largest_move_Å": 1.0}], "film's_bonds_changed_at_the_end": {"broken": {"Ta–N": 8}, "made": {"Ta–N": 8}}, "lasting_change_in_the_film_eV": 2.55}}}, "doubts": ["Some of these results are doubtful; see the notes after them."], "notes_on_the_results": {"doubts": ["At the lowest site in cell 1, in r²SCAN, r²SCAN+rVV10, PBEsol, HSE06 and DD-PBE0, an electron lies in the film, away from the guest.", "At the highest top in cell 1, in r²SCAN, r²SCAN+rVV10 and PBEsol, an electron lies in the film, away from the guest.", "At the highest top in cell 1, the program questions the state or energy in HSE06 and DD-PBE0 (gap_may_close).", "At the lowest site in cell 2, in PBEsol, an electron lies in the film, away from the guest.", "In cell 2 the guest leaves the film damaged, so a lower way probably exists, which may be a collective one."]}, "run_times": ["further relaxations at one charge, in r²SCAN at the searches' cutoff, in our DFT code, 2 runs (113 atoms): 129 to 140 s each on one H100.", "a stretch of the search for hops, in r²SCAN at the searches' cutoff, in our DFT code, 7 runs (113 atoms): 364 to 1,505 s each on one H100.", "searches for saddles and their ends with a learned potential, and not DFT, 6 runs (113 atoms): 796 to 975 s each on one shared H100.", "saddles from proposed paths, in r²SCAN at the searches' cutoff, in our DFT code, 3 runs (113 atoms): 124 to 310 s each on one H100.", "relaxations of the film with the guest taken out, in r²SCAN at the searches' cutoff, in our DFT code, 3 runs (112 atoms): 262 to 533 s each on 4 vCPUs (AMD EPYC, AMD EPYC 9755).", "single points in r²SCAN, with the search for lower states, in our DFT code, 9 runs (112 to 113 atoms): 198 to 2,828 s each on 8 vCPUs (AMD EPYC 9755).", "single points in r²SCAN, then r²SCAN+rVV10, then PBEsol, with the search for lower states, in our DFT code, 5 runs (113 atoms): 471 to 1,521 s each on 8 vCPUs (AMD EPYC 9755).", "single points in HSE06, then DD-PBE0, with the search for lower states, in our DFT code, 5 runs (113 atoms): 44 to 60 s each on one H100.", "bands that could complete a lower chain, in r²SCAN at the searches' cutoff, in our DFT code (113 atoms): 97 s on one H100."]}